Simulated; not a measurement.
{"formula": "AcCoH6", "space_group": "R-3m", "property": "electric field gradients and quadrupole couplings", "method": {"name": "r²SCAN", "program": "dft", "known_error": "In our tests on 74 crystals, 83 quadrupole couplings of various elements lay typically 10% from the measured ones, and within 25% four times in five, though small ones can be far off."}, "notes": ["The gradients are for atoms at rest. Vzz is the tensor's principal value of largest size. A coupling is the size of eQVzz/h, for the isotope's tabulated quadrupole moment Q (Stone, IAEA, INDC(NDS)-0833, 2021).", "We haven't compared a gradient at Ac with measurement, so the known error doesn't cover it.", "Our tests had no ²H.", "The values leave out spin–orbit coupling.", "The remaining notes are on the crystal's structure and ground state.", "The gap in r²SCAN is typically 20 to 30% too narrow, by our tests."], "values": {"sites": {"Ac": {"Vzz_1e21_V_per_m2": 14.7, "asymmetry": 0.0}, "Co": {"Vzz_1e21_V_per_m2": -2.61, "asymmetry": 0.0, "Vzz_axis": "along c", "isotope": "59Co", "quadrupole_coupling_size_MHz": 26.6, "highest_NQR_line_MHz": 5.69}, "H": {"Vzz_1e21_V_per_m2": 1.07, "asymmetry": 0.34, "isotope": "2H", "quadrupole_coupling_size_MHz": 0.074, "highest_NQR_line_MHz": 0.062}}}, "structure": {"cell": {"a": 4.683, "c": 11.706}, "sites": [["Ac", "3a", 0, 0, 0], ["Co", "3b", 0, 0, 0.5], ["H", "18h", 0.1572, 0.8428, 0.4294]], "relaxed_in": "r²SCAN", "starting_structure": "a calculated one from the Alexandria database"}, "ground_state": {"method": "r²SCAN", "program": "dft", "energy_above_hull_meV_per_atom": 0, "magnetic_order": "none"}, "notes_on_the_results": {"notes": ["By Löwdin's projections, Co's d orbitals hold 7.86 electrons, and dxy + dx²−y² − (dxz + dyz)/2 − dz² is −0.08, with z along the axis of Vzz. These counts move charge from anions to cations, so they compare only between sites with like neighbours, and to about 0.03 electron. A positive imbalance makes Vzz more positive, but uneven p orbitals, which aren't counted, often outweigh it."]}, "run_times": {"this_property": ["r²SCAN single point with electric field gradients (8 atoms, 8×8×8 k-mesh): 13 s on 4 vCPUs (Intel Xeon).", "r²SCAN single point (8 atoms, 8×8×8 k-mesh): 7 s on 4 vCPUs (Intel Xeon).", "Together these used 80 vCPU-seconds."]}}